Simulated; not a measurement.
{"formula": "RbCaBr3", "space_group": "Pnma", "property": "refractive index and optical absorption", "method": {"name": "r²SCAN+rVV10 by independent particles, moved to HSE06's gap, without excitons, local fields, phonons or spin–orbit coupling", "program": "dft", "known_error": "In our tests on 54 crystals with direct gaps over 1.2 eV, it missed the refractive index measured below the gap by 3% on average, while Abbe numbers were about a quarter too high, and absorption near the edge was often only half the measured."}, "notes": ["The onsets rest on HSE06's gap, which is too narrow in such halides, and leave out excitons, which lower a real edge and so take back part of that error. In our tests on five, that gap lay from 1.5 eV under the measured edge of absorption to 0.3 above it.", "The remaining notes are on the crystal's structure and ground state.", "The gap of a halide in r²SCAN+rVV10 is typically 25 to 35% too narrow, by our tests."], "caution": "Some of these results are doubtful; see the notes after them.", "values": {"refractive_index_at_long_wavelengths": 1.72, "electronic_permittivity": 2.97, "refractive_index_at_589_nm": 1.75, "birefringence_at_long_wavelengths": 0.004, "birefringence_at_589_nm": 0.004, "abbe_number": 35, "onset_of_direct_absorption_at_1_per_μm_eV": 5.99, "onset_above_band_gap_eV": 0.03, "onset_of_direct_absorption_at_10_per_μm_eV": 6.39, "direct_absorption_at_589_nm_per_μm": 0, "efficiency_of_an_ideal_solar_cell_0.5_μm_thick_by_direct_absorption_percent": 0.0}, "structure": {"cell": {"a": 8.028, "b": 11.119, "c": 7.648}, "sites": [["Rb", "4c", 0.0708, 0.25, 0.477], ["Ca", "4a", 0, 0, 0], ["Br", "4c", 0.4865, 0.25, 0.5843], ["Br", "8d", 0.1984, 0.5424, 0.6938]], "relaxed_in": "r²SCAN+rVV10", "starting_structure": "a calculated one from the Materials Cloud three-dimensional crystals database, as copied in the data set Massive Atomic Diversity"}, "ground_state": {"method": "r²SCAN+rVV10", "program": "dft", "energy_above_hull_meV_per_atom": 6, "magnetic_order": "none"}, "notes_on_the_results": {"notes": ["Every transition is moved up by 0.56 eV, which makes the least direct gap 5.96 eV, as in HSE06. That is also its band gap.", "The transition across r²SCAN+rVV10's least direct gap, at Γ, is allowed: its Kane energy 2|p|²/m is 9.51 eV, as a mean over polarisations (11 along a, 9.3 along b and 8.6 along c). That is summed over the 4 transitions within about 0.03 eV of the lowest.", "The polarisations' onsets lie close together: their spread, from where one reaches 1 per μm to where all do, is 0.03 eV.", "Up to 13 eV, the mean ε₂, smoothed, has peaks of 4.8 at 7.2 eV and 4.6 at 9.2 eV.", "Spin–orbit coupling, which is left out, narrows the least direct gap by 0.17 eV, and may move the onsets by as much.", "The remaining notes are on the crystal's structure and ground state.", "The crystal lies 6 meV per atom above another structure of this formula, one built by analogy with a form of KCaBr₃, in space group Cmcm."]}, "run_times": {"this_property": ["HSE06 single point with band energies (20 atoms, 8 k-points, bands at 5 k-points): 42 s on 16 vCPUs (AMD EPYC).", "r²SCAN+rVV10 single point with independent-particle optics, 2 runs (20 atoms, 24 k-points): 51 s (1 k-point for the optics, 83 empty bands) and 13 min (137 empty bands) on 4 vCPUs (AMD EPYC).", "Together these used 67 vCPU-minutes."]}}